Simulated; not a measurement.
{"film": "amorphous In–Hf–Zn oxide (In:Hf:Zn = 3:1:2)", "defect": "an oxygen vacancy", "series": "Oxygen vacancies in amorphous In–Hf–Zn oxide (In:Hf:Zn = 3:1:2), from site to site", "method": "Plane-wave PAW DFT in our DFT code, at the one k-point (¼, ¼, ¼) and at the film's own fixed lattice. r²SCAN found the structures, with the middle of a smooth cutoff at 330 eV in the searches and then at 540 eV. HSE06, DD-PBE0 and HISS are single points at those structures, at 510 eV. DD-PBE0 has 1/ε∞ = 0.251 of exact exchange, by the film's calculated ε∞, and HISS is a double range-separated hybrid. An even number of electrons was relaxed without spin, and then tested for a lower magnetic state in r²SCAN, but in the hybrids only at saddles with a narrow gap. \"HSE06, relaxed\" is no single point, but has each structure converged again in HSE06. At each charge DFT relaxed starting structures about the site, and for a full shell that stayed there a learned potential proposed more. The lowest form at the site was taken, which needn't be the lowest in the cell. Where hops were searched, it then settled, step by step, into any lower minimum that it reaches with its electrons kept, either over less than 0.2 eV or, if that minimum is no hop away, by a way no higher than its lowest hop. Values are for the settled form unless they say otherwise. A vacancy lies at that O site of the perfect film which is left over when all O are matched to those by the least movement, so it can move while trapped electrons stay on some of the same metals. An ionised one often settles at another site, and its main level then includes that move. Annealing, which wasn't done, would let an ionised one find lower sites and the glass close up further about it, and so raise its levels. Where no other start held two electrons, some moved metals or an O by 1 to 3 Å to make room for them, and how fast such a form arises is unknown. A formation energy has the Fermi level at the conduction edge, counts O from ½O₂ and H from ½H₂ at rest, and has Kumagai and Oba's correction for a charge's images. A level (q/q′) is the Fermi level at which those charges tie. Levels are counted from the same method's conduction edge in the perfect cell, with its atoms at rest, so a negative one is in the gap and a positive one in the band. That edge is at Γ, from a 2×2×2 mesh. Electrons that spread over more than a quarter of the atoms are the band's, and give no value. Atoms' shares and charges, lengths and harmonic wavenumbers are r²SCAN's. A free energy adds the ideal gas and three modes for each atom that comes or goes, and no other change in the film's vibrations or edges. To see whether the glass itself had relaxed, each full shell's form was undone, with any missing O put back in the best of up to 25 holes. A form one hop away wasn't, and may include such a gain. It's the end of one of the lowest few hops, and others may end lower. A metal counts as bonded to O and to H within 2.65 and 2.45 Å for In, 2.75 and 2.45 Å for Hf and 2.5 and 2.25 Å for Zn. A bond to O is broken or made if it passes that by 0.15 Å on both sides. Coordinates are in Å from the O, the vacant site, the H or the middle of two H.", "film's_making": "The film is modelled by 6 cubic and periodic cells of 145 atoms, with no surface and no hydrogen of their own. They're fully oxidised (In at +3, Hf at +4, Zn at +2), so no cation dopes them, and they have no carriers. A learned potential cooled each from a melt, at 30 K/ps from 1,900 to 700 K, at no pressure. Its cations began mixed at random, and cells so small can't show whether they would separate. 1 more of this film's cells was dropped for beginning to crystallise. r²SCAN relaxed the cells to zero pressure, though a cube keeps a shear stress, mostly of 1 to 2 GPa, and aged them: it put a vacancy (neutral, and +2) or a proton at each O, or a hydride beside each metal atom, relaxed, undid that and relaxed again, and kept forms that were over 0.04 eV lower with no O–O or metal–metal bond. A wider search can still find lower ones. A sputtered or ALD film isn't made so, and its structure may differ.", "known_errors": "A random sample of defects was repeated, across some tens of amorphous oxides of In or Sn with various other cations. At the same structures, 34 r²SCAN levels differed in VASP by 0.03 eV, and 70 formation energies by 0.05 (root mean squares; 2 and 4% of the gap). From each method's conduction edge, 136 levels lay on average 0.53 eV higher in r²SCAN than in the RPA with G₀W₀'s edge, and 0.38 higher in HSE06 (20 and 14% of G₀W₀'s gap). DD-PBE0's and HISS's differed from the RPA's by 2 and 4% of it (root mean squares), though their gaps are 19 and 23% wider. None of those was a one-electron level, or that of a hydroxyl's own search. The following tests are of the same methods in amorphous In–Ga–Zn oxides, and not in this film. At 34 sites r²SCAN's search was repeated with twice the effort and another seed. Of their 60 forms, 49 kept their energy within 0.05 eV. Seven came out lower, by up to 0.4 eV (about 30% of r²SCAN's gap), and four higher, by up to 0.75. Forms in five compositions were relaxed again in cells eight times as large, in r²SCAN at the lower cutoff and with no new search. Some bare vacancies then gave their electrons to the band, and fell by 0.4 to 1.5 eV (30% of r²SCAN's gap or more), so the small cell can hold forms that a film wouldn't. They were all three neutral ones whose filled level lay within 0.3 eV of the conduction edge, three of 13 from there to 0.7, and seven of nine at +1 within 0.6, but none of 13 deeper forms. With electrons kept at the defect, 39 levels moved by 0.05 eV (root mean square; 4% of that gap), and 81 formation energies by 0.06, but 20 others, in which more than five atoms move over 0.5 Å, by 0.18 (15%). Where the ionised vacancy barely stays at its site, how far it settles depends on the search. ", "lab_check": "Nothing that this method gives for defects in this film has been checked against measurements. Against six measured amorphous oxides with Sn or Mg, HSE06's gaps were on average 31% too narrow, and HISS's and DD-PBE0's 12 and 15% off (root mean squares). What follows is of the same method in oxides of In, Ga and Zn alone. We found no measured thermodynamic level or formation energy of this defect in an amorphous film, so those and their trends with composition are unchecked. In crystalline ZnO, each method makes the vacancy deep, with no stable +1 charge, as is observed. Its filled level's depth there was 32% (1.0 eV) less than its absorption peak's energy in HSE06, which misses our bar of 0.8 eV, and 9 to 11% less in DD-PBE0 and HISS. With no bar set, 53 neutral vacancies' filled levels in amorphous InGaZnO₄ were compared with the mean optical depths of states in two sorts of transistor, which were put down to vacancies only by comparison with DFT. On average HSE06's were 17 and 31% too shallow, DD-PBE0's 36 and 13% too deep, and HISS's within 15%. HSE06's gap of amorphous InGaZnO₄ is 21% under measured ones, and DD-PBE0's and HISS's are 8 to 9% over.", "cell": {"atoms": "In30 Hf10 Zn20 O85", "side_Å": 12.27, "film's_density_g/cm³": 7.16}, "site": "cell 4, site 86 (In3Zn), an O that was chosen at random, apart from its cell's others, but its defect then led to a lower form of the cell, in which it needn't be a typical one", "that_O_in_the_perfect_film": {"its_metals_(and_how_many_O_each_has)": "Zn at 2.01 Å (4 O), In at 2.10 Å (5 O), In at 2.16 Å (5 O), In at 2.34 Å (6 O)", "Bader_charge_e": -1.3, "electron's_potential_energy_over_the_mean_at_O_eV": -0.15, "atoms_within_3.5_Å_xyz": "O 0.00 0.00 0.00; Zn 1.24 -1.55 -0.29; In -1.62 -1.06 0.82; In 1.66 1.32 0.40; In -0.16 0.36 -2.31; O 0.56 -1.76 -2.08; O 2.75 -0.43 0.29; O 1.55 1.53 -1.82; O -2.86 -0.03 -0.44; O 0.52 3.08 0.28; O -0.48 -2.69 1.97; O -1.87 -2.80 -0.44; O -1.65 1.97 -2.25; In -1.60 3.06 -0.37"}, "cell's_gap_eV": {"r²SCAN": 1.55, "HSE06": 2.6, "DD-PBE0": 3.31, "HISS": 3.47, "HSE06, relaxed": 2.65}, "calculated_static_permittivity_in_the_correction": 17.2, "charges": [{"charge": "+2", "starting_structures": "28, of which 5 went to another place or bonding", "has_settled_at_another_O_site": {"its_metals_(and_how_many_O_each_has)": "Zn at 1.97 Å (4 O), In at 2.06 Å (5 O), In at 2.08 Å (5 O)", "Bader_charge_e": -1.29, "electron's_potential_energy_over_the_mean_at_O_eV": 0.47}, "from_the_chosen_site_Å": 2.8, "film's_change": {"furthest_move": "O by 2.67 Å", "move_over_0.5_Å": "4 O and 2 Zn", "bonds_broken": "1 In–O and 2 Zn–O", "bonds_made": "2 In–O and 1 Zn–O"}, "atoms_within_3.5_Å_xyz": "In -1.27 1.85 0.21; In 1.51 -1.95 -0.16; Zn -1.95 -1.48 -0.40; O -0.46 -2.45 0.25; O 2.54 -0.20 -0.57; O -2.64 0.32 -0.08; O 0.18 2.07 1.67; O -1.16 1.90 -1.98; O -0.31 -1.14 3.23; O -2.21 -1.33 -2.29; In 2.42 1.82 1.70", "formation_energy_eV": {"r²SCAN": 3.59, "HSE06": 3.79, "DD-PBE0": 4.44, "HISS": 4.88, "HSE06, relaxed": 3.83}, "of_which_the_images'_correction_in_r²SCAN_eV": 0.31, "a_lower_form_one_hop_away": {"hop": "the vacancy moves", "barrier_in_r²SCAN_eV": 0.89, "formation_energy_eV": {"r²SCAN": 3.28, "HSE06": 3.48, "DD-PBE0": 4.14, "HISS": 4.6, "HSE06, relaxed": 3.53}}, "formation_energy_at_the_chosen_site,_before_it_settles_eV": {"r²SCAN": 4.34, "HSE06": 4.51, "DD-PBE0": 5.17, "HISS": 5.49, "HSE06, relaxed": 4.53}}, {"charge": "+1", "starting_structures": "5", "trapped_electrons": {"of_the_highest_filled_level": "In with 4 O has 21% (and gains 0.38 e), Zn with 3 O has 20% (and gains 0.25 e)", "closest_of_those_metals": "In–Zn at 2.84 Å, against 3.11 in the perfect film"}, "film's_change": {"furthest_move": "In by 0.71 Å", "move_over_0.5_Å": "1 In", "bonds_made": "2 In–O"}, "trapped_electrons'_Kohn–Sham_level_eV": {"r²SCAN": -0.79, "HSE06": -1.37, "DD-PBE0": -2.06, "HISS": -1.95, "HSE06, relaxed": -1.35}, "formation_energy_eV": {"r²SCAN": 4.24, "HSE06": 4.26, "DD-PBE0": 4.6, "HISS": 4.97, "HSE06, relaxed": 4.27}, "of_which_the_images'_correction_in_r²SCAN_eV": 0.09}, {"charge": "0", "starting_structures": "36, of which 1 trapped their charge elsewhere in the film", "trapped_electrons": {"of_the_highest_filled_level": "In with 3 O has 20% (and gains 0.86 e), In with 4 O has 10% (and gains 0.32 e)", "closest_of_those_metals": "In–In at 2.99 Å, against 4.07 in the perfect film"}, "film's_change": {"furthest_move": "In by 1.34 Å", "move_over_0.5_Å": "1 In, 1 Zn and 2 O", "bonds_broken": "2 In–O and 1 Zn–O", "bonds_made": "1 In–O and 1 Zn–O"}, "atoms_within_3.5_Å_xyz": "In -1.33 0.27 0.92; Zn 0.80 -1.78 0.09; In 1.45 1.29 0.51; O 0.47 -1.58 -1.86; O 2.35 -0.58 0.56; In -0.13 0.45 -2.55; O 1.51 1.51 -1.75; O -2.80 -0.09 -0.46; O -0.29 -2.61 1.79; O 0.49 3.19 0.23; O -1.61 2.02 -2.29; O -2.48 2.17 1.16", "trapped_electrons'_Kohn–Sham_level_eV": {"r²SCAN": -1.35, "HSE06": -2.02, "DD-PBE0": -2.7, "HISS": -2.59, "HSE06, relaxed": -2.04}, "formation_energy_eV": {"r²SCAN": 3.54, "HSE06": 3.28, "DD-PBE0": 3.29, "HISS": 3.72, "HSE06, relaxed": 3.27}, "a_lower_form_one_hop_away": {"hop": "the O about it rearrange, while its electrons stay on the same metal", "barrier_in_r²SCAN_eV": 0.97, "formation_energy_eV": {"r²SCAN": 3.31, "HSE06": 3.1, "DD-PBE0": 3.12, "HISS": 3.65}}}], "level_(+2/0)_from_the_conduction_edge_eV": {"r²SCAN": -0.03, "HSE06": -0.25, "DD-PBE0": -0.58, "HISS": -0.58, "HSE06, relaxed": -0.28}, "that_level_with_the_lower_forms_one_hop_away_eV": {"r²SCAN": 0.02, "HSE06": -0.19, "DD-PBE0": -0.51, "HISS": -0.47}, "stable_charge_at_the_conduction_edge,_before_any_hop": {"r²SCAN": "0", "HSE06": "0", "DD-PBE0": "0", "HISS": "0", "HSE06, relaxed": "0"}, "those_methods_agree_on_it": true, "levels_with_every_charge_at_the_chosen_site_eV": {"(+2/0)": {"r²SCAN": -0.4, "HSE06": -0.62, "DD-PBE0": -0.94, "HISS": -0.89, "HSE06, relaxed": -0.63}, "(+2/+1)": {"r²SCAN": -0.1, "HSE06": -0.24, "DD-PBE0": -0.57, "HISS": -0.52, "HSE06, relaxed": -0.26}, "(+1/0)": {"r²SCAN": -0.7, "HSE06": -0.99, "DD-PBE0": -1.31, "HISS": -1.25, "HSE06, relaxed": -1.0}}, "correlation_energy_U_there,_the_second_electron's_level_less_the_first's_eV": {"r²SCAN": -0.6, "HSE06": -0.74, "DD-PBE0": -0.74, "HISS": -0.72, "HSE06, relaxed": -0.75}, "notes": ["Adding this defect and undoing it lowered the cell by 0.60 eV in r²SCAN, so the search began again from the lower cell, in which the chosen O may have moved, and all values are counted from that.", "At charge 0, a start whose charge was trapped further off, and so doesn't count as this defect's, lay 0.1 eV lower in the search.", "In r²SCAN, the other charge is the stable one after that hop."], "note_on_the_runs": "A run of rough relaxations has up to four, with the time of all and the steps of the longest.", "run_times": ["rough r²SCAN relaxations of a search, in our DFT code, 78 runs (144 to 145 atoms): 58 to 3,725 s each on 4 vCPUs (AMD EPYC, Intel Xeon).", "relaxations with a learned potential, and not DFT, 4 runs (144 atoms): 3 to 7 s each on one shared H100.", "r²SCAN relaxation and single point, in our DFT code, 8 runs (144 to 145 atoms): 242 to 786 s each on 8 vCPUs (AMD EPYC, Intel Xeon).", "single points in HSE06, DD-PBE0, HISS, with the search for lower states, in our DFT code, 5 runs (144 to 145 atoms): 45 to 205 s each on one H100.", "HSE06 relaxation and single point, in our DFT code, 5 runs (144 to 145 atoms): 23 to 59 s each on one H100.", "the molecule O₂ in each method, in our DFT code (2 atoms): 559 s on 8 vCPUs (Intel Xeon).", "r²SCAN force constants by finite differences, in our DFT code (145 atoms): 178 s on 8 vCPUs (AMD EPYC).", "single points in r²SCAN, HSE06, DD-PBE0, HISS, with the search for lower states, in our DFT code (145 atoms): 116 s on one H100.", "single points in HSE06, with the search for lower states, in our DFT code (145 atoms): 34 s on one H100."]}